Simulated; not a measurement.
{"conductor": "Cu (fcc)", "grain_boundary": "asymmetric 52.2° boundary (3 -4 0)/(2 -11 10) (Σ75)", "guest": "S", "series": ["One S atom in each repeat of the asymmetric 52.2° boundary (3 -4 0)/(2 -11 10) (Σ75) of Cu (fcc)"], "method_of_the_energies": "Plane-wave PAW DFT in our DFT code, at 0 K, without vibrations or spin–orbit coupling. The periodic cell has 251 atoms, and two boundaries about 15 Å apart, which an inversion makes alike. r²SCAN relaxed its atoms (to 0.015 eV/Å, on a coarser mesh, and without the program's test for saddles) and its third vector. The energies are single points on a mesh of 20 k-points in the whole zone, in a single layer along the normal, with a Gaussian smearing of 0.15 eV extrapolated to none, and with the search for lower electronic states on. Those in PBEsol and RPBE are on r²SCAN's structures, scaled evenly to each method's own bulk volume. The plane waves fade out smoothly around 540 eV in r²SCAN, 510 eV in PBEsol and 510 eV in RPBE. The segregation energy is the cost of moving the guest to the boundary from the perfect crystal, so a negative one favours the boundary. In the perfect crystal the guest has the lowest of 3 forms that r²SCAN relaxed, in holes that a learned potential proposed or in an atom's place. That cell is fixed, and has 144 sites and 78 k-points. Any of the host's atoms that are gained or lost count at the bulk's energy. The clean boundary has the same cutoffs and k-points.", "method_of_the_resistance": "Landauer transmission at zero bias between two semi-infinite perfect crystals, from plane-wave PAW DFT in our DFT code, in r²SCAN, PBEsol and LAK (the meta-GGA of Lebeda, Aschebrock and Kümmel), all on one structure. The junction's potential comes from a slab of 379 atoms, with about 15 Å or more of each crystal, k-points that span 38 Å or more, a Gaussian smearing of 0.1 eV and no search for lower electronic states. Each crystal's potential comes from a bulk run of its own. The plane waves fade out smoothly around 540 eV in r²SCAN, 510 eV in PBEsol and 570 eV in LAK. The conductance per area, G, is averaged over the electrons' energies at 300 K, with the atoms at rest, and is summed over 62 inequivalent k-points in r²SCAN, on a fixed mesh of 12×10. With G₁ and G₂ the perfect crystals' ballistic conductances, the specific resistance is 1/G − (1/G₁ + 1/G₂)/2, a formula that takes the arriving electrons' directions to be randomised. 1 fΩ m² is 10⁻¹⁵ Ω m². The junction is one boundary of the periodic cell, cut midway to the next on each side, and not relaxed again. The program's second, refined self-consistent run was left out.", "structure_found_by": "The clean boundary is the lowest that r²SCAN relaxed after a search on learned potentials. The learned potential PET-MAD relaxed one S atom in each of 176 of the boundary's holes, which gave 62 unlike sites that lie within 4 Å of its plane and beside a disturbed atom. This series takes that potential's three lowest, and others spread evenly over its ranks. This one was number 2 from the lowest, and r²SCAN relaxed it, with no annealing. The guests repeat with the cell.", "tests": "For three lone O and C atoms at such boundaries in Ru and Cu, finer meshes at the boundary changed the segregation energy by at most 0.025 eV (2.5%). A finer sum over k-points, with 15 Å of each crystal in place of 11, changed the added resistance by at most 3% of itself. Thicker grains weren't tested with a guest. Without one, grains about 1.7 times as thick changed the resistance by 7% in MoSi2, by 4% in Cu and by under 2% in seven other conductors. On 15 ordered grain boundaries in 11 conductors, 25 Å of each crystal in the slab changed the resistance by at most 0.5%. As a second code, SIESTA with TBtrans repeated 21 of our smaller general boundaries and faults in PBEsol, on the same structures and by the same formula. Of those, 9 had guests, and all were drawn at random. Our DFT code's whole resistance differed from SIESTA's by a median 0.9%, and by at most 19%.", "lab_check": "We found no usable measurement of what a known amount of an impurity adds to a boundary's resistance. On elemental metals' clean boundaries this method missed its lab check, as in earlier studies, since real polycrystals resisted up to several times as much. These energies haven't been compared with measurements.", "geometry": {"chosen": "At random, from the boundaries with unlike planes on the two sides that fit a small periodic cell, are turned by over 15° and lie over 10° from a symmetric one, leaving out those near Σ3 to Σ11. It stands for a general boundary, but isn't a draw from a real film's.", "lower grain": {"plane": "(3 -4 0)", "along_x": "[4 3 1]"}, "upper grain": {"plane": "(2 -11 10)", "along_x": "[5 0 -1]"}, "disorientation_deg": 52.2, "that_smallest_equivalent_rotation's_axis_from_the_boundary's_normal_deg": 90, "sigma": 75, "largest_strain_of_either_grain_in_the_plane_percent": 0.0, "r²SCAN_lattice_constants_A": [3.576, 3.576, 3.576]}, "guests_per_nm2": 1.04, "segregation_energy_eV": {"r²SCAN": -1.11, "PBEsol": -1.02, "RPBE": -0.93}, "resistance": {"r²SCAN": {"specific_resistance_fOhm_m2": 0.303, "conductance_per_fOhm_m2": 0.8626, "perfect_crystal's_ballistic_conductance_per_fOhm_m2": 1.17, "percent_of_channels_reflected": 26.1, "percent_that_must_reflect_for_want_of_a_channel_at_the_same_wavevector_of_this_cell": 3.0, "change_in_the_resistance_on_every_other_k_point_percent": -0.6}, "PBEsol": {"specific_resistance_fOhm_m2": 0.296, "conductance_per_fOhm_m2": 0.8684, "perfect_crystal's_ballistic_conductance_per_fOhm_m2": 1.17, "percent_of_channels_reflected": 25.7, "percent_that_must_reflect_for_want_of_a_channel_at_the_same_wavevector_of_this_cell": 3.0, "change_in_the_resistance_on_every_other_k_point_percent": -0.6}, "LAK": {"specific_resistance_fOhm_m2": 0.313, "conductance_per_fOhm_m2": 0.8546, "perfect_crystal's_ballistic_conductance_per_fOhm_m2": 1.17, "percent_of_channels_reflected": 26.7, "percent_that_must_reflect_for_want_of_a_channel_at_the_same_wavevector_of_this_cell": 3.0, "change_in_the_resistance_on_every_other_k_point_percent": -0.8}}, "its_range_across_methods_as_percent_of_their_mean": 5.5, "resistivity_that_one_such_boundary_across_a_line_every_10_nm_would_add_uOhm_cm": {"r²SCAN": 3.03, "PBEsol": 2.96, "LAK": 3.13}, "the_clean_boundary": {"r²SCAN_energy_J_m2": 0.93, "specific_resistance_fOhm_m2": {"r²SCAN": 0.196, "PBEsol": 0.195, "LAK": 0.202}}, "added_resistance": {"fOhm_m2": {"r²SCAN": 0.107, "PBEsol": 0.101, "LAK": 0.111}, "as_percent_of_the_clean": {"r²SCAN": 54.7, "PBEsol": 51.7, "LAK": 55.0}, "agreement": "Every method has the resistance rise.", "fOhm_m2_on_every_other_k_point": {"r²SCAN": 0.103, "PBEsol": 0.097, "LAK": 0.107}}, "the_boundary": {"about": "In r²SCAN, against the perfect crystal with as many atoms. An atom is disturbed if its dozen or so nearest neighbours lie, as a root mean square, over 0.25 Å from their places on either side. Those counts, the distances and the holes are of the host's atoms alone. A guest's neighbours reach to 1.25 times its shortest bond to another element, allowing for the atoms' sizes.", "guests": [{"height_over_the_boundary's_plane_A": 0.1, "neighbours_A": [["Cu", 2.29], ["Cu", 2.3], ["Cu", 2.3], ["Cu", 2.31], ["Cu", 2.36], ["Cu", 2.44], ["Cu", 2.52]], "Voronoi_volume_A3": 12.5, "Bader_charge_e": -0.76}], "the_guest_in_the_bulk": {"sort": "in an atom's place", "neighbours_A": [["Cu", 2.55], ["Cu", 2.56], ["Cu", 2.56], ["Cu", 2.56], ["Cu", 2.56], ["Cu", 2.56], ["Cu", 2.56], ["Cu", 2.57], ["Cu", 2.57], ["Cu", 2.57], ["Cu", 2.57], ["Cu", 2.57]], "Voronoi_volume_A3": 11.9, "Bader_charge_e": -0.75}, "farthest_that_a_host_atom_moved_A": 0.99, "with_the_guests": {"repeat's_area_A2": 95.9, "excess_volume_A3_per_A2": 0.36, "disturbed_atoms_per_nm2": 40.7, "thickness_of_their_layer_A": 6.2, "change_in_pairs_within_3.05_A_per_nm2": {"Cu–Cu": -18.8}, "shortest_distances_A": {"Cu–Cu": {"here": 2.3, "in_the_bulk": 2.53}}, "roomiest_hole's_distance_to_its_atoms_A": {"here": 2.3, "in_the_bulk": 1.79}}, "clean": {"repeat's_area_A2": 95.9, "excess_volume_A3_per_A2": 0.21, "disturbed_atoms_per_nm2": 38.6, "thickness_of_their_layer_A": 5.9, "change_in_pairs_within_3.05_A_per_nm2": {"Cu–Cu": -10.4}, "shortest_distances_A": {"Cu–Cu": {"here": 2.29, "in_the_bulk": 2.53}}, "roomiest_hole's_distance_to_its_atoms_A": {"here": 2.0, "in_the_bulk": 1.79}}}, "structure": {"repeat_in_the_plane_A": [[9.1162, 0.0, 0.0], [2.1037, 10.5187, 0.0]], "lower_crystal": {"fills_the_heights_below_A": -0.179, "vectors_A": [[0.7012, 3.5062, 0.0], [-8.415, 3.5062, 0.0], [-2.4544, 0.4909, 0.3576]], "atoms_A": [["Cu", 0.0, 0.0, 0.0]]}, "atoms_between_A": [["Cu", 0.696, 3.504, -0.018], ["Cu", 0.0, 0.0, 0.0], ["Cu", 1.408, 7.014, 0.018], ["Cu", 6.655, 0.489, 0.346], ["Cu", 8.064, 7.503, 0.348], ["Cu", 7.363, 4.003, 0.357], ["Cu", 5.61, 7.996, 0.712], ["Cu", 4.909, 4.488, 0.72], ["Cu", 4.201, 0.98, 0.721], ["Cu", 2.45, 4.987, 1.063], ["Cu", 1.75, 1.466, 1.074], ["Cu", 3.158, 8.483, 1.089], ["Cu", 8.401, 1.96, 1.4], ["Cu", 9.809, 8.973, 1.435], ["Cu", 9.121, 5.483, 1.437], ["Cu", 6.661, 5.969, 1.782], ["Cu", 5.957, 2.457, 1.784], ["Cu", 7.349, 9.458, 1.784], ["Cu", 4.206, 6.459, 2.136], ["Cu", 3.503, 2.95, 2.157], ["Cu", 4.901, 9.943, 2.173], ["Cu", 1.045, 3.443, 2.457], ["Cu", 2.441, 10.427, 2.494], ["Cu", 1.755, 6.963, 2.534], ["Cu", 6.986, 0.403, 2.847], ["Cu", 7.719, 3.951, 2.85], ["Cu", 8.409, 7.436, 2.858], ["Cu", 4.54, 0.905, 3.215], ["Cu", 5.262, 4.439, 3.221], ["Cu", 5.941, 7.912, 3.225], ["Cu", 2.798, 4.938, 3.541], ["Cu", 2.097, 1.381, 3.572], ["Cu", 3.497, 8.402, 3.617], ["Cu", 8.734, 1.884, 3.844], ["Cu", 9.485, 5.439, 3.955], ["Cu", 10.144, 8.895, 3.969], ["Cu", 6.309, 2.41, 4.255], ["Cu", 7.674, 9.364, 4.281], ["Cu", 7.012, 5.917, 4.292], ["Cu", 4.51, 6.387, 4.649], ["Cu", 3.88, 2.896, 4.657], ["Cu", 5.241, 9.843, 4.711], ["Cu", 1.381, 3.378, 4.878], ["Cu", 2.777, 10.343, 4.983], ["Cu", 2.094, 6.909, 5.13], ["Cu", 8.087, 3.926, 5.348], ["Cu", 7.305, 0.335, 5.353], ["Cu", 8.755, 7.351, 5.392], ["Cu", 4.881, 0.855, 5.673], ["Cu", 5.638, 4.42, 5.738], ["Cu", 6.19, 7.783, 5.779], ["Cu", 3.074, 4.786, 5.99], ["Cu", 2.514, 1.333, 6.024], ["Cu", 9.083, 1.819, 6.218], ["Cu", 3.801, 8.354, 6.246], ["Cu", 10.451, 8.914, 6.533], ["Cu", 9.818, 5.385, 6.581], ["Cu", 6.67, 2.357, 6.666], ["Cu", 7.88, 9.223, 6.705], ["Cu", 7.357, 5.873, 6.849], ["Cu", 4.63, 6.202, 7.145], ["Cu", 1.608, 3.155, 7.261], ["Cu", 4.37, 2.999, 7.29], ["Cu", 5.552, 9.816, 7.326], ["Cu", 3.184, 10.428, 7.398], ["Cu", 2.329, 6.992, 7.795], ["Cu", 8.314, 3.72, 7.859], ["Cu", 8.933, 7.385, 7.988], ["Cu", 5.408, 0.704, 8.013], ["Cu", 8.179, 1.053, 8.271], ["Cu", 6.15, 7.611, 8.337], ["Cu", 2.858, 4.714, 8.409], ["Cu", 2.998, 1.487, 8.543], ["S", 9.207, 9.576, 8.624], ["Cu", 6.09, 4.946, 8.662], ["Cu", 6.448, 2.605, 9.09], ["Cu", 3.875, 8.666, 9.091], ["Cu", 9.711, 5.411, 9.111], ["Cu", 0.931, 2.98, 9.509], ["Cu", 4.181, 6.255, 9.614], ["Cu", 1.146, 0.554, 9.659], ["Cu", 7.259, 9.241, 9.822], ["Cu", 4.36, 3.583, 9.882], ["Cu", 7.618, 6.568, 9.991], ["Cu", 4.759, 1.19, 10.208], ["Cu", 7.925, 4.132, 10.326], ["Cu", 1.965, 7.13, 10.359], ["Cu", 10.664, 9.615, 10.409], ["Cu", 8.24, 1.684, 10.609], ["Cu", 2.32, 4.659, 10.804], ["Cu", 5.138, 10.161, 10.856], ["Cu", 5.579, 7.728, 10.907], ["Cu", 2.643, 2.141, 11.018], ["Cu", 5.816, 5.175, 11.19], ["Cu", 8.957, 8.152, 11.431], ["Cu", 6.528, 0.187, 11.518], ["Cu", 6.158, 2.718, 11.523], ["Cu", 9.342, 5.698, 11.635], ["Cu", 3.378, 8.69, 11.789], ["Cu", 9.675, 3.22, 11.958], ["Cu", 0.893, 0.68, 12.03], ["Cu", 3.741, 6.229, 12.082], ["Cu", 4.043, 3.725, 12.39], ["Cu", 6.885, 9.237, 12.4], ["Cu", 7.231, 6.718, 12.544], ["Cu", 4.4, 1.215, 12.559], ["Cu", 7.575, 4.25, 12.839], ["Cu", 10.384, 9.714, 12.917], ["Cu", 1.633, 7.244, 12.963], ["Cu", 7.915, 1.734, 13.03], ["Cu", 1.962, 4.765, 13.292], ["Cu", 4.763, 10.238, 13.414], ["Cu", 5.125, 7.758, 13.444], ["Cu", 2.295, 2.248, 13.49], ["Cu", 5.468, 5.264, 13.716], ["Cu", 8.632, 8.267, 13.946], ["Cu", 5.806, 2.775, 13.972], ["Cu", 6.174, 0.256, 13.978], ["Cu", 8.984, 5.783, 14.176], ["Cu", 3.032, 8.782, 14.403], ["Cu", 9.32, 3.29, 14.434], ["Cu", 0.559, 0.775, 14.486], ["Cu", 3.371, 6.296, 14.603], ["Cu", 3.698, 3.797, 14.895], ["Cu", 6.519, 9.298, 14.904], ["Cu", 4.049, 1.297, 14.995], ["Cu", 6.874, 6.803, 15.06]], "upper_crystal": {"fills_the_heights_above_A": 15.202, "vectors_A": [[9.1162, 0.0, 0.0], [2.1037, 10.5187, 0.0], [0.3506, -2.5011, 0.1192]], "atoms_A": [["Cu", 6.871, 6.809, 15.142]]}}, "run_times": ["relaxations of the guest in the boundary's holes, on the learned potential PET-MAD (251 atoms): 1,486 s on 32 vCPUs (AMD EPYC).", "r²SCAN relaxation of the boundary with its guest, in our DFT code (251 atoms): 489 s on 16 vCPUs (Intel Xeon 6975P-C).", "r²SCAN single points of the grains' perfect crystals, in our DFT code, 2 runs (1 atoms): 8 to 14 s each on one H200.", "r²SCAN relaxation of the clean boundary, in our DFT code (249 atoms): 11 s on one H200.", "relaxations of the guest in the perfect crystal's holes, on the learned potential PET-MAD (145 atoms): 203 s on 32 vCPUs (AMD EPYC).", "r²SCAN relaxation of the guest in the perfect crystal, in our DFT code, 3 runs (144 to 145 atoms): 15 to 19 s each on one H200.", "r²SCAN single point of the perfect supercell, in our DFT code (144 atoms): 45 s on 16 vCPUs (AMD EPYC).", "r²SCAN single point of the guest in the perfect crystal, in our DFT code (144 atoms): 100 s on one H200.", "r²SCAN single point of the perfect supercell, in our DFT code (144 atoms): 127 s on one H200.", "PBEsol relaxation of the bulk, in our DFT code (1 atoms): 6 s on 16 vCPUs (AMD EPYC).", "PBEsol single point of the guest in the perfect crystal, in our DFT code (144 atoms): 51 s on one H200.", "PBEsol single point of the perfect supercell, in our DFT code (144 atoms): 35 s on one H200.", "RPBE relaxation of the bulk, in our DFT code (1 atoms): 6 s on 16 vCPUs (AMD EPYC).", "RPBE single point of the guest in the perfect crystal, in our DFT code (144 atoms): 71 s on one H200.", "RPBE single point of the perfect supercell, in our DFT code (144 atoms): 41 s on one H200.", "r²SCAN single point of the bicrystal with its guests, in our DFT code (251 atoms): 106 s on one H100.", "PBEsol single point of the bicrystal with its guests, in our DFT code (251 atoms): 42 s on one H100.", "PBEsol single points of the grains' perfect crystals, in our DFT code (1 atoms): 14 s on one H200.", "RPBE single point of the bicrystal with its guests, in our DFT code (251 atoms): 44 s on one H100.", "RPBE single points of the grains' perfect crystals, in our DFT code (1 atoms): 12 s on one H200.", "r²SCAN single point of the bicrystal, in our DFT code (249 atoms): 128 s on one H200.", "PBEsol single point of the bicrystal, in our DFT code (249 atoms): 43 s on one H200.", "RPBE single point of the bicrystal, in our DFT code (249 atoms): 45 s on one H200.", "r²SCAN transmission in our DFT code (379 atoms): 268 s on one H100.", "PBEsol transmission in our DFT code (379 atoms): 262 s on one H100.", "LAK transmission in our DFT code (379 atoms): 291 s on one H100.", "r²SCAN transmission in our DFT code (378 atoms): 236 s on one H200.", "PBEsol transmission in our DFT code (378 atoms): 226 s on one H200.", "LAK transmission in our DFT code (378 atoms): 264 s on one H200.", "r²SCAN relaxation of the boundary with its guests taken out again, in our DFT code (249 atoms): 21 s on one H100."]}